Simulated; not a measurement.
{"material": "amorphous Si₆₂Ca₃₈ oxynitride with 22% N", "family": "silicate glasses and oxynitrides", "design": {"base": "Si", "second": "Ca", "second_percent": 38, "third": null, "third_percent": 0, "fourth": null, "fourth_percent": 0, "nitrogen": 22}, "nominal_atomic_percent": {"Ca": 15.45, "N": 13.05, "O": 46.29, "Si": 25.21}, "method": "One cell of this glass, which learned potentials quenched from the melt and DFT then relaxed. One cell's values scatter about the glass's. Springs kept the hot anions from pairing. So fast a quench leaves more disorder than a real glass has, and the composition may really crystallise or unmix. VASP then calculated the cells in r²SCAN+rVV10 at one k-point, without spin. A learned potential proposes how the ions follow a strain or a field, and directions in which it slides are pinned. That can leave one cell's modulus a fifth too high. The moduli are Voigt's averages, an upper bound. Neighbours are counted within 1.32 times the cation's usual distance to its three nearest anions, and their means are over the cations. The mean bond length averages each kind of bond's median. The formation energy is from the elements' crystals and molecules, with no correction. The electrons' responses are plain r²SCAN's. The spectrum is of independent electrons on a finer mesh, with the empty bands raised by HSE06's shift. Tauc's line is fitted where α is 30,000 to 200,000 per cm, and no gap is given where it ends well below the cells' lowest transitions. The index is at 633 nm, from ε∞ in a finite field, with that spectrum's dispersion.", "check_against_measurements": {"summary": "Against measurements on dense films and bulk glasses of oxides and oxynitrides, this method's mean error, and its root-mean-square error in a change, were: density 1% low and 5% (45 cases); Young's modulus 18% low and 21% (29 cases); index 1% high and 3% (34 cases); dielectric constant κ 3% low and 37% (76 cases); Tauc gap 13% low and 23% (31 cases, and 1 with no value). Over amorphous materials of all sorts, they were 1% high and 2% for 50 bond lengths, and 1% high and 13% for 53 coordination numbers. No formation energy or thermal conductivity was compared.", "properties": {"density": {"bar": "met", "least_change_taken_as_resolved": "12%"}, "Young's modulus": {"bar": "missed, with an error in a change of 21% (23% among films), against a bar of 11% and 64% for predicting no change", "least_change_taken_as_resolved": "26%"}, "refractive index": {"bar": "missed, with an error in a change of 4.1% among films, against a bar of 3.5% and 19% for predicting no change", "least_change_taken_as_resolved": "7%"}, "dielectric constant κ": {"bar": "missed, with an error in a change of 37% (45% among films), against a bar of 15% and 90% for predicting no change", "least_change_taken_as_resolved": "45%"}, "Tauc gap": {"bar": "missed, with an error in a change of 23%, against a bar of 9% and 39% for predicting no change", "least_change_taken_as_resolved": "26%"}, "mean bond length": {"bar": "missed, with an error in a change of 2.7% among films, against a bar of 2% and 22% for predicting no change", "least_change_taken_as_resolved": "4%"}, "mean coordination number": {"bar": "missed, with an error in a change of 13% (15% among films), against a bar of 10% and 69% for predicting no change", "least_change_taken_as_resolved": "17%"}}}, "atoms_in_the_cell": {"Ca": 16, "N": 14, "O": 47, "Si": 26}, "density_g_per_cm3": 2.856, "youngs_modulus_gpa": 90.753, "mean_coordination": 4.952, "mean_bond_length_angstrom": 2.058, "formation_energy_ev_per_atom": -2.707, "static_dielectric_constant": 8.668, "refractive_index": 1.721, "tauc_gap_ev": 5.625, "bulk_modulus_gpa": 72.475, "shear_modulus_gpa": 35.14, "electronic_dielectric_constant": 2.902, "hse06_gap_between_levels_at_gamma_ev": 4.761, "failures": [], "structure_from_the_learned_potential": {"cubic_cell_side_angstrom": 11.074, "positions_angstrom": {"Ca": [[1.972, 10.205, 6.584], [7.683, 8.461, 3.098], [7.753, 2.678, 0.025], [6.629, 8.965, 9.973], [1.381, 3.777, 0.168], [3.775, 4.512, 2.622], [6.336, 5.736, 10.904], [5.192, 0.193, 1.223], [6.232, 5.788, 4.708], [9.178, 2.133, 2.983], [7.712, 1.326, 6.612], [1.783, 9.93, 10.089], [0.615, 6.97, 8.477], [1.216, 7.48, 1.488], [10.571, 3.207, 8.507], [9.481, 5.963, 5.072]], "N": [[9.561, 5.615, 7.869], [10.133, 4.373, 2.931], [2.514, 4.152, 6.605], [0.266, 0.769, 9.725], [8.637, 10.056, 6.004], [3.481, 5.951, 7.953], [0.6, 6.493, 3.817], [8.991, 9.177, 0.741], [2.345, 8.775, 4.643], [9.529, 0.598, 0.941], [9.542, 9.937, 3.357], [5.985, 1.576, 5.019], [3.15, 1.685, 5.236], [0.657, 9.95, 1.418]], "O": [[8.088, 4.641, 0.988], [3.771, 8.567, 7.63], [9.014, 10.527, 9.393], [9.363, 1.909, 5.151], [1.638, 6.79, 6.277], [1.604, 3.779, 4.078], [9.831, 6.644, 1.33], [6.199, 8.881, 6.625], [5.923, 8.749, 1.159], [5.738, 3.948, 3.558], [5.419, 10.436, 8.599], [5.126, 8.167, 3.581], [8.174, 8.103, 7.95], [4.952, 6.241, 1.607], [0.083, 10.974, 5.351], [2.48, 7.748, 9.747], [10.163, 2.951, 10.768], [5.888, 3.659, 10.456], [1.591, 5.132, 1.846], [1.278, 4.632, 9.075], [5.163, 7.397, 9.64], [7.057, 0.002, 10.959], [3.328, 8.382, 2.057], [0.694, 2.34, 6.211], [7.87, 7.525, 5.307], [6.965, 1.856, 2.376], [10.832, 8.421, 5.403], [4.088, 10.553, 3.513], [4.356, 10.673, 6.193], [7.742, 4.622, 5.985], [4.964, 1.67, 7.537], [3.942, 5.908, 5.008], [4.38, 1.873, 2.813], [0.298, 9.692, 8.132], [3.541, 3.398, 0.615], [3.543, 3.364, 9.103], [8.283, 3.085, 8.15], [7.136, 5.586, 8.482], [4.71, 1.391, 10.19], [10.029, 0.967, 7.476], [8.345, 7.094, 10.211], [1.874, 0.768, 3.117], [8.06, 6.202, 3.146], [0.883, 1.667, 1.085], [2.934, 0.138, 8.515], [10.965, 7.769, 10.437], [2.986, 11.053, 0.755]], "Si": [[4.384, 0.705, 8.753], [3.007, 5.804, 6.27], [10.564, 1.28, 5.951], [2.692, 4.456, 8.293], [4.679, 1.258, 5.972], [4.434, 3.029, 10.432], [5.906, 2.363, 3.512], [9.573, 7.682, 0.106], [1.144, 7.625, 4.892], [8.11, 4.563, 7.533], [0.649, 4.942, 3.185], [2.013, 3.013, 5.483], [1.645, 0.235, 1.578], [7.817, 8.684, 6.417], [8.416, 6.634, 8.592], [10.469, 10.918, 8.653], [8.591, 10.659, 10.987], [9.967, 9.804, 4.984], [10.111, 10.122, 1.815], [3.609, 8.968, 3.638], [4.948, 9.594, 7.244], [10.727, 1.462, 0.011], [8.996, 5.371, 2.098], [3.766, 7.379, 8.857], [3.351, 0.949, 3.68], [4.886, 7.787, 1.926]]}}, "structure_relaxed_by_dft": {"cubic_cell_side_angstrom": 11.048, "positions_angstrom": {"Ca": [[1.962, 10.202, 6.579], [7.65, 8.479, 3.124], [7.837, 2.772, 10.681], [6.609, 8.965, 9.991], [1.485, 3.753, 0.123], [3.775, 4.52, 2.67], [6.311, 5.732, 10.933], [5.248, 0.234, 1.274], [6.253, 5.74, 4.714], [9.02, 2.218, 2.872], [7.676, 1.353, 6.563], [1.744, 9.877, 10.053], [0.592, 6.943, 8.437], [1.243, 7.431, 1.415], [10.611, 3.17, 8.462], [9.475, 5.948, 5.022]], "N": [[9.535, 5.607, 7.86], [10.109, 4.383, 2.926], [2.527, 4.123, 6.596], [0.254, 0.796, 9.644], [8.608, 10.021, 5.947], [3.503, 5.915, 7.95], [0.629, 6.482, 3.795], [8.961, 9.172, 0.726], [2.347, 8.768, 4.681], [9.54, 0.621, 0.925], [9.566, 9.847, 3.335], [5.904, 1.602, 5.072], [3.064, 1.637, 5.28], [0.67, 9.914, 1.353]], "O": [[8.085, 4.562, 0.973], [3.74, 8.529, 7.654], [8.985, 10.521, 9.352], [9.29, 1.866, 5.043], [1.647, 6.747, 6.27], [1.62, 3.775, 4.056], [9.817, 6.614, 1.286], [6.18, 8.857, 6.654], [5.921, 8.747, 1.19], [5.777, 3.927, 3.536], [5.377, 10.404, 8.625], [5.13, 8.162, 3.609], [8.18, 8.112, 7.944], [4.945, 6.23, 1.637], [0.091, 10.952, 5.324], [2.467, 7.679, 9.779], [10.222, 2.982, 10.718], [5.886, 3.703, 10.286], [1.596, 5.112, 1.81], [1.249, 4.662, 9.028], [5.159, 7.381, 9.653], [7.047, 0.046, 10.908], [3.314, 8.35, 2.094], [0.605, 2.4, 6.16], [7.84, 7.467, 5.326], [6.849, 1.687, 2.444], [10.815, 8.38, 5.417], [4.082, 10.538, 3.534], [4.325, 10.644, 6.225], [7.783, 4.523, 5.971], [4.907, 1.678, 7.581], [3.961, 5.883, 4.997], [4.286, 1.919, 2.874], [0.282, 9.675, 8.076], [3.643, 3.45, 0.67], [3.425, 3.327, 9.168], [8.273, 3.089, 8.229], [7.102, 5.587, 8.428], [4.711, 1.404, 10.215], [9.966, 0.972, 7.404], [8.289, 7.075, 10.196], [1.835, 0.715, 3.107], [8.036, 6.203, 3.102], [0.969, 1.645, 1.022], [2.898, 0.135, 8.539], [10.911, 7.78, 10.363], [3.04, 10.977, 0.757]], "Si": [[4.351, 0.698, 8.796], [3.026, 5.777, 6.266], [10.499, 1.284, 5.873], [2.679, 4.442, 8.279], [4.61, 1.26, 6.02], [4.453, 3.043, 10.419], [5.837, 2.33, 3.544], [9.533, 7.681, 0.091], [1.16, 7.597, 4.891], [8.113, 4.551, 7.532], [0.659, 4.931, 3.156], [1.981, 3.008, 5.471], [1.682, 0.203, 1.549], [7.793, 8.659, 6.407], [8.385, 6.635, 8.572], [10.424, 10.906, 8.592], [8.58, 10.669, 10.954], [9.965, 9.759, 4.963], [10.109, 10.098, 1.794], [3.607, 8.953, 3.669], [4.918, 9.558, 7.266], [10.746, 1.474, 11.039], [8.98, 5.356, 2.064], [3.758, 7.338, 8.874], [3.293, 0.932, 3.707], [4.88, 7.779, 1.954]]}}, "run_times": ["melt and quench on the learned potential PET-MAD-S 1.6 (with VASP's single points, to correct its pressure), 6 runs (96 to 106 atoms): 5,236 to 7,865 s each on 4 vCPUs (AMD EPYC).", "r²SCAN+rVV10 relaxation in VASP, 6 runs (96 to 106 atoms): 223 to 555 s each on 16 vCPUs (AMD EPYC, Intel Xeon).", "r²SCAN response to a field in VASP, 4 runs (96 to 106 atoms): 896 to 1,855 s each on 16 vCPUs (AMD EPYC).", "r²SCAN+rVV10 force constants in VASP, 4 runs (96 to 106 atoms): 468 to 879 s each on 16 vCPUs (AMD EPYC, Intel Xeon).", "r²SCAN+rVV10 elastic constants in VASP, 6 runs (96 to 106 atoms): 672 to 1,406 s each on 16 vCPUs (AMD EPYC, Intel Xeon).", "HSE06 levels in VASP, 4 runs (96 to 106 atoms): 94 to 235 s each on 16 vCPUs (AMD EPYC).", "r²SCAN optical spectrum in VASP, 4 runs (96 to 106 atoms): 429 to 978 s each on 16 vCPUs (AMD EPYC, Intel Xeon).", "r²SCAN response to a field in VASP (again, by damped steps, as the Born charges had missed their sum rule) (96 atoms): 2,996 s on 16 vCPUs (AMD EPYC)."]}